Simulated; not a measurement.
{"formula": "Ir5Ga2Si", "space_group": "Pbam", "property": "optical response and colour of a metal", "method": {"name": "r²SCAN", "program": "dft", "known_error": "In our tests on 21 metals, its reflectance near 633 nm missed the measured one by 4 percentage points in the median, but by 19 to 28 in copper, TiN and AuAl₂, and in an earlier test by 38 in VN."}, "notes": ["The spectrum is that of independent particles, without local fields or spin–orbit coupling. The free electrons' damping isn't calculated, but taken as 0.1 eV. The transitions between bands are smeared by 0.1 eV, and their lifetimes, which would smooth peaks and dips, are left out.", "A reflectance is a flat surface's at normal incidence, and the colour is that of its mirror reflection in daylight. They and ε are means over polarisations. The film is free-standing and has that mean ε, and the sunlight is AM1.5G. The sphere is far smaller than the wavelength, and a value for a range is a mean over photon energy.", "The lowest plasmon is taken as the first energy at which ε₁ rises through zero with an ε₂ under 2, or under 5 if that zero is sharp."], "structure": {"cell": {"a": 5.287, "b": 10.19, "c": 4.093}, "sites": [["Ir", "2a", 0, 0, 0], ["Ir", "4g", 0.137, 0.2766, 0], ["Ir", "4h", 0.1633, 0.6069, 0.5], ["Ga", "4h", 0.1359, 0.8608, 0.5], ["Si", "2c", 0, 0.5, 0]], "relaxed_in": "r²SCAN", "starting_structure": "a calculated one from the Alexandria database"}, "values": {"unscreened_plasma_energy_of_free_electrons_eV": 3.11, "least_unscreened_plasma_energy_over_polarisations_eV": 2.37, "polarisation_of_plasmon_and_onset": "along c", "lowest_plasmon_eV": null, "interband_onset_eV": null, "reflectance_percent": {"450 nm": 58, "550 nm": 57, "633 nm": 57, "650 nm": 57}, "permittivity_at_633_nm": {"ε1": 9.0, "ε2": 31}, "interband_ε2": {"0.5 eV": 42, "0.75 eV": 41, "1 eV": 34, "1.25 eV": 27, "1.5 eV": 28, "2 eV": 31, "3 eV": 17, "5 eV": 8.6}, "colour_CIELAB": {"L*": 80, "a*": 0, "b*": -1, "C*": 1}, "sunlight_absorbed_by_an_opaque_piece_percent": 43, "daylight_through_a_10_nm_film_percent": 15, "width_of_hyperbolic_range_eV": 0.0, "absorption_of_a_small_sphere_in_water_um2_per_um3": {"400 to 700 nm": 11, "700 to 1350 nm": 3.6}, "mean_interband_ε2_from_800_to_2500_nm": 34}, "ground_state": {"method": "r²SCAN", "program": "dft", "energy_above_hull_meV_per_atom": 12, "magnetic_order": "none"}, "notes_on_the_results": {"notes": ["The free electrons' plasma energy is 3.11 eV (2.4 along a, 2.6 along b and 4.1 along c). The plasmon is given for light polarised along c, where the crystal conducts best. That polarisation's ε₁ first rises through zero at 1.02 eV, but with an ε₂ of 30 that is too damped to count as a plasmon. That polarisation has no plasmon up to 24 eV.", "Up to 8 eV, the mean ε₂ of the transitions between bands has local peaks of 43 at 0.6 eV and 32 at 1.8 eV. For light polarised along c, the ε₂ of the transitions between bands is already over 1 at 0.3 eV, the lowest energy that is looked at, so no onset is given.", "The absorption of a small sphere of it in water has no strong, clear peak between 0.5 and 5 eV, but rises to 41 μm² per μm³ by 5 eV. The sphere's plasmon needs ε₁ near −3.5 and a small ε₂.", "From 0.3 eV, the lowest energy that is looked at, to 1.01 eV, ε₁ is negative for one polarisation and positive for another, and that is the widest of several such stretches. But to count as hyperbolic it has to be larger in size than ε₂ in both, and no such range is 0.05 eV wide. Within that stretch it comes nearest at 0.42 eV, where ε is 28 + 50i along a, 16 + 44i along b and −34 + 59i along c."]}, "run_times": {"this_property": ["r²SCAN single point with independent-particle optics (16 atoms, 288 k-points, 144-point k-mesh for the optics, 237 bands, k·p interpolation between the k-points): 4.9 min on 4 vCPUs (Intel Xeon)."]}}